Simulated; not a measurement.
{"formula": "CsBaVS4", "space_group": "Pnma", "property": "large polarons", "method": {"name": "r²SCAN+rVV10, by Fröhlich's model and Feynman's solution of it, from the band masses, the Born charges and the vibrations at Γ, with the response to a field in r²SCAN", "program": "dft", "known_error": "In our tests on six simple semiconductors and halides, the electrons' coupling lay within 20% of the value that follows from measurements in five (listed by Devreese, arXiv:cond-mat/0004497) and was half of it in CuCl (whose measured phonon we took from memory), and holes, edges of d or f bands and compounds of Pb, Bi or Po weren't tested."}, "notes": ["Masses are in electron masses, at the polar phonons' energy from each band edge, and α is the Fröhlich coupling. The model leaves out short-range forces, which can trap a carrier whatever its α.", "Here k is in the reciprocal vectors of the cell that is given.", "The remaining notes are on the crystal's structure and ground state.", "The gap in r²SCAN+rVV10 is typically 20 to 30% too narrow, by our tests."], "values": {"electron_frohlich_coupling": 4.7, "electron_polaron_binding_meV": 89, "electron_polaron_mass_m_e": 8.6, "hole_frohlich_coupling": 3.79, "hole_polaron_binding_meV": 72, "hole_polaron_mass_m_e": 3.9, "mean_longitudinal_polar_phonon_meV": 18}, "structure": {"cell": {"a": 11.838, "b": 6.819, "c": 10.017}, "sites": [["Cs", "4c", 0.0657, 0.25, 0.1313], ["Ba", "4c", 0.1524, 0.25, 0.5941], ["V", "4c", 0.3289, 0.25, 0.8802], ["S", "4c", 0.4203, 0.25, 0.0647], ["S", "4c", 0.4395, 0.25, 0.7103], ["S", "8d", 0.2226, -0.0021, 0.8662]], "relaxed_in": "r²SCAN+rVV10", "starting_structure": "a calculated one from the Materials Project"}, "ground_state": {"method": "r²SCAN+rVV10", "program": "dft", "energy_above_hull_meV_per_atom": 0, "magnetic_order": "none"}, "notes_on_the_results": {"notes": ["ε∞ is 4.64 and ε₀ is 9.64, and 1/ε∞ − 1/ε₀, as a mean over directions, is 0.110. The longitudinal polar modes that screen most lie between 7 and 65 meV. One mean stands for them only roughly.", "Electrons, at a point near k = (0, 0, 0.3): the conductivity mass is 2.4, and α uses ⟨√m⟩² = 2.1. Summed over the polar modes, α is 4.70, and with a mean phonon of 18 meV the length √(ħ/2mω) is 10.2 Å. The polaron is bound by 88.7 meV, and its mass is 8.6. Another valley at a point near k = (0.39, 0.5, 0.5), 0.09 eV further from the gap, is left out.", "Holes, at the zone-boundary point k = (0, 0, 0.5): the conductivity mass is 1.2, and α uses ⟨√m⟩² = 1.4, over 2 bands. Summed over the polar modes, α is 3.79, and with a mean phonon of 18 meV the length √(ħ/2mω) is 12.1 Å. The polaron is bound by 71.9 meV, and its mass is 3.9. With the band's anisotropy, the coupling adds to the polaron's mass, to first order, as α = 4.97 would in a round band. The bands' mixing, which is left out, would make the polaron heavier. By direction and band, the masses run from about 0.62 to 16 or more, so one mass stands for them only roughly. The band is no ellipsoid, and by a rough estimate its warping could change the polaron's mass by a tenth to a fifth.", "Each band within 0.12 eV of an edge is calculated out to 0.4 Å⁻¹ from it, and interpolated smoothly between the calculated directions. The conductivity mass is from the carriers' mean squared speed in those bands, by Boltzmann's weights. Their kT is set to two fifths of the phonons' energy, so that a parabolic band's current would be carried at that energy.", "For the coupling and the range of masses, a band is taken as a parabola in each direction, which understates α and the polaron's mass where it flattens further out. Where it doesn't reach the phonons' energy, the parabola is fitted where it comes nearest to that, and is rough. In the coupling, a split-off band counts by its Boltzmann factor at 300 K, or is left out if it's over 0.04 eV away and flat in some direction. A polaron's mass is the conductivity mass times the factor that Feynman's whole solution gives for the ellipsoid that best fits its band."]}, "run_times": {"this_property": ["r²SCAN+rVV10 finite-difference Γ-point phonons with their ground state (28 atoms, 24 k-points): 3.6 min on 16 vCPUs (AMD EPYC).", "r²SCAN DFPT permittivity and Born charges with their ground state (28 atoms, 24 k-points, further k-points of its own for the field's response): 52 s on 16 vCPUs (Intel Xeon).", "r²SCAN+rVV10 single point with band energies, 5 runs (28 atoms, 12 k-points): from 15 s (bands at 19 k-points) to 45 s (bands at 106 k-points) on 16 vCPUs, summing to 2.2 min.", "r²SCAN+rVV10 single point with band energies (28 atoms, 12 k-points, bands at 1 k-point): 21 s on 4 vCPUs (AMD EPYC).", "Together these used 1.8 vCPU-hours."]}}